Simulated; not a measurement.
{"formula": "Cs4Au2BiP", "space_group": "Amm2", "property": "refractive index and optical absorption", "method": {"name": "r²SCAN+rVV10 by independent particles, moved to HSE06's gap, without excitons, local fields, phonons or spin–orbit coupling", "program": "dft", "known_error": "In our tests on 54 crystals with direct gaps over 1.2 eV, it missed the refractive index measured below the gap by 3% on average, while Abbe numbers were about a quarter too high, and absorption near the edge was often only half the measured."}, "notes": ["If p, d or f levels of Au and Bi form a band edge, spin–orbit coupling mixes them, which can brighten a weak or forbidden transition, though not one that parity forbids, and can shrink the spread between polarisations.", "The onsets share the error of HSE06's gap. In our tests on 150 semiconductors to which it gave 1 to 4 eV, HSE06 missed the measured gap by 0.3 eV on average, and was up to about 1 eV too narrow in ionic ones.", "The remaining notes are on the crystal's structure and ground state.", "With spin–orbit coupling a gap in r²SCAN+rVV10 is usually too narrow, so it needn't be nearer the real one than the gap without."], "caution": "Some of these results are doubtful; see the notes after them.", "structure": {"cell": {"a": 6.964, "b": 11.316, "c": 7.759}, "sites": [["Cs", "4d", 0, 0.1637, 0], ["Cs", "4e", 0.5, 0.1736, 0.3331], ["Au", "4c", 0.2795, 0, 0.6972], ["Bi", "2a", 0, 0, 0.4457], ["P", "2b", 0.5, 0, 0.9307]], "relaxed_in": "r²SCAN+rVV10", "starting_structure": "a calculated one from the Open Quantum Materials Database"}, "values": {"refractive_index_at_long_wavelengths": 2.69, "electronic_permittivity": 7.22, "refractive_index_at_589_nm": 3.25, "refractive_index_at_589_nm_by_polarisation": {"along a": 3.77, "along b": 2.43, "along c": 3.4}, "birefringence_at_long_wavelengths": 0.497, "birefringence_at_589_nm": 1.335, "abbe_number": null, "onset_of_direct_absorption_at_1_per_μm_eV": 1.73, "onset_above_band_gap_eV": 0.21, "onset_of_direct_absorption_at_10_per_μm_eV": 2.0, "direct_absorption_at_589_nm_per_μm": 14, "efficiency_of_an_ideal_solar_cell_0.5_μm_thick_by_direct_absorption_percent": 23.8}, "ground_state": {"method": "r²SCAN+rVV10", "program": "dft", "energy_above_hull_meV_per_atom": 18, "magnetic_order": "none"}, "notes_on_the_results": {"notes": ["Every transition is moved up by 0.32 eV, which makes the least direct gap 1.71 eV, as in HSE06. The band gap in HSE06 is 1.52 eV, and without phonons nothing is absorbed between the two.", "The transition across r²SCAN+rVV10's least direct gap, at Γ, is weak: its Kane energy 2|p|²/m is 0.60 eV, as a mean over polarisations (0.00 along a, 1.8 along b and 0.00 along c). The first transition at that point whose mean Kane energy is 1 eV or more lies 1.32 eV higher.", "Some polarisation reaches 1 per μm at 1.71 eV, and at 1.88 eV all of them do, a spread of 0.17 eV. By axis, it is first reached at 1.88 eV along a, 1.72 eV along b and 1.71 eV along c.", "Up to 9 eV, the mean ε₂, smoothed by 0.1 eV, has a peak of 10 at 3.1 eV.", "Light of 589 nm lies above the direct gap, so the index there is the real part of a complex one, which we haven't tested and which can change fast with the wavelength. The mean index rises by 0.0149 from 656 to 486 nm, for an Abbe number of 151.2, which doesn't count, since the crystal absorbs at or near those wavelengths.", "Sunlight (AM1.5G) offers 28.5 mA/cm² above the band gap of 1.52 eV, of which a film 500 nm thick on a mirror, with no reflection at its front, absorbs 21.4 by direct transitions. With only the radiative loss of a perfect absorber with that gap, a film's efficiency would be 23.8%.", "Spin–orbit coupling, which is left out, narrows the least direct gap by 0.14 eV, and may move the onsets by as much.", "The remaining notes are on the crystal's structure and ground state.", "Spin–orbit coupling narrows the gap in r²SCAN+rVV10 little, if at all. In our tests on such compounds of Pb, Bi or Po, that gap was typically 20 to 30% narrower than HSE06's, which may itself be too wide."]}, "run_times": {"this_property": ["HSE06 single point with band energies (8 atoms, 48 k-points, bands at 4 k-points): 24 s on 16 vCPUs (Intel Xeon).", "r²SCAN+rVV10 single point with independent-particle optics (8 atoms, 60 k-points, 30-point k-mesh for the optics, 99 bands, k·p interpolation between the k-points): 69 s on 4 vCPUs (Intel Xeon).", "r²SCAN+rVV10 single point with independent-particle optics (8 atoms, 60 k-points, 1 k-point for the optics, 15 empty bands): 41 s on 4 vCPUs (Intel Xeon).", "Together these used 14 vCPU-minutes."]}}